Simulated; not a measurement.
{"formula": "Ac2CoPuO8", "space_group": "P-1", "property": "refractive index and optical absorption", "method": {"name": "r²SCAN+U by independent particles, moved to HSE06's gap, without excitons, local fields, phonons or spin–orbit coupling", "program": "dft", "known_error": "We have no test on magnets, and in our tests on 54 other crystals with direct gaps over 1.2 eV, it missed the refractive index measured below the gap by 3% on average."}, "notes": ["In a magnet one shift for all transitions is crude, and those within an ion's own shell, which colour many such crystals, are missing. With Pu, spin–orbit coupling could lower the edge by anything from almost nothing to about 1.2 eV, and no value from this spectrum is corrected for that. If p, d or f levels of Pu form a band edge, spin–orbit coupling mixes them, which can brighten a weak or forbidden transition, though not one that parity forbids, and can shrink the spread between polarisations. r²SCAN+U misplaces the f levels of Pu, so the transitions from or to them are unreliable.", "Spin–orbit coupling, which is left out, splits a partly filled f shell, and may change the gap and this spectrum markedly.", "The onsets share the error of HSE06's gap. We have no test on such magnets, and in our tests on four magnetic dioxides of actinides HSE06 missed the measured gap by 0.3 eV on average.", "Coordinates of k are in the reciprocal axes of the conventional cell.", "The remaining notes are on the crystal's structure and ground state.", "A partly filled 5f shell has several states in r²SCAN, and a calculation can end in one that is up to 0.1 eV per atom above the lowest, with another gap and another ranking of the magnetic orders.", "r²SCAN puts the filled 5f levels of plutonium too high and the empty ones too low, so the real gap may be much wider than r²SCAN's, as it was by 1.5 to 2 eV in our tests of three dioxides.", "r²SCAN+U can choose the wrong magnetic order, or give one to a crystal that really has none."], "caution": "The crystal's structure or ground state is in some doubt; see the notes after the results.", "structure": {"cell": {"a": 4.614, "b": 5.312, "c": 7.719, "alpha": 78.79, "beta": 83.9, "gamma": 79.74}, "sites": [["Co", "1a", 0, 0, 0], ["Ac", "2i", 0.4434, 0.4172, 0.7717], ["Pu", "1b", 0, 0, 0.5], ["O", "2i", 0.0113, 0.1611, 0.7587], ["O", "2i", 0.1112, 0.2856, 0.3438], ["O", "2i", 0.3108, 0.7574, 0.9543], ["O", "2i", 0.3849, 0.7864, 0.4987]], "relaxed_in": "r²SCAN+U (U = 2.3 eV on Co)", "starting_structure": "a calculated one from the Alexandria database"}, "values": {"refractive_index_at_long_wavelengths": 2.24, "electronic_permittivity": 5.01, "refractive_index_at_589_nm": 2.4, "refractive_index_at_589_nm_by_polarisation": {"at 38° from a": 2.14, "at 50° from b": 2.49, "at 28° from c": 2.54}, "birefringence_at_long_wavelengths": 0.308, "birefringence_at_589_nm": 0.395, "abbe_number": null, "onset_of_direct_absorption_at_1_per_μm_eV": 2.5, "onset_above_band_gap_eV": 0.45, "onset_of_direct_absorption_at_10_per_μm_eV": 2.98, "direct_absorption_at_589_nm_per_μm": 0, "efficiency_of_an_ideal_solar_cell_0.5_μm_thick_by_direct_absorption_percent": 9.7}, "ground_state": {"method": "r²SCAN+U", "program": "dft", "energy_above_hull_meV_per_atom": 96, "magnetic_order": "ferromagnetic", "kind_of_order_is_decided_in_this_method": false}, "notes_on_the_results": {"notes": ["Every transition is moved up by 1.24 eV, which makes the least direct gap 2.49 eV, as in HSE06. The band gap in HSE06 is 2.05 eV, and without a phonon or the flip of a spin nothing is absorbed between the two.", "The transition across r²SCAN+U's least direct gap, at a point near k = (0.05, 0.46, 0.27), is weak: its Kane energy 2|p|²/m is 0.02 eV, as a mean over polarisations. No transition at that point up to 3.0 eV higher has a mean Kane energy of 1 eV.", "Some polarisation reaches 1 per μm at 2.49 eV, and at 2.77 eV all of them do, a spread of 0.28 eV. The first polarisation lies at 31° from c and the last at 20° from b, 56° apart.", "Up to 9 eV, the mean ε₂, smoothed by 0.1 eV, has peaks of 3.6 at 4.3 eV, 3.4 at 6.0 eV and 3.8 at 7.5 eV.", "The mean index rises by 0.2405 from 656 to 486 nm, for an Abbe number of 5.8, which doesn't count, since the crystal absorbs at or near those wavelengths.", "Sunlight (AM1.5G) offers 13.4 mA/cm² above the band gap of 2.05 eV, of which a film 500 nm thick on a mirror, with no reflection at its front, absorbs 6.1 by direct transitions. With only the radiative loss of a perfect absorber with that gap, a film's efficiency would be 9.7%.", "The remaining notes are on the crystal's structure and ground state.", "The ground state's moments on plutonium are the spins alone, without the orbital moments that spin–orbit coupling brings. The real moments on plutonium, and their order, may be quite different, or they may vanish.", "The magnetic order is undecided, since the lowest states are too close to rank with confidence.", "The gap depends on the order: in r²SCAN+U and on the same k-points, another state, with opposed spins and no net moment, has a gap that is 0.15 eV wider."]}, "run_times": {"this_property": ["HSE06 single point with band energies, 2 runs (12 atoms, 60 k-points, bands at 8 k-points, spin-polarised): 11 to 13 min each on 32 vCPUs (Intel Xeon).", "PBEsol+U single point, 3 runs (12 atoms, 18 k-points, spin-polarised): 41 s to 2.5 min each on 4 vCPUs (Intel Xeon), summing to 4.3 min.", "PBEsol+U search for the lowest filling of the orbitals (12 atoms, 18 k-points, spin-polarised, light settings): 4.3 min on 4 vCPUs (Intel Xeon).", "r²SCAN+U single point with independent-particle optics, 2 runs (12 atoms, 240 k-points, spin-polarised): 2.1 min (1 k-point for the optics, 58 empty bands) and 12 min (80 empty bands, k·p interpolation between the k-points) on 16 vCPUs.", "Together these used 17 vCPU-hours."]}}